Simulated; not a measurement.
{"formula": "AgMg2InS4", "space_group": "Cm", "property": "phonon spectrum", "method": {"name": "harmonic phonons by finite displacements in r²SCAN", "program": "The DFT code for the forces and phonopy 4.13 for the interpolation, with our own scripts for the force constants and sums", "known_error": "In our tests of r²SCAN on insulators without moments, the highest optical frequency at Γ, without any longitudinal shift, was typically 1.3% from the measured one (91 crystals) and the entropy at 298 K 1.2% (62), with nine in ten within about 6 and 4%, but one soft polar mode was 30% too low."}, "notes": ["The force constants are from frozen waves at 6 distinct wavevectors, on a superlattice that is at least 8 Å across.", "The LO–TO splitting is from Born charges and ε∞ found by perturbation theory with r²SCAN.", "The optical frequencies at Γ are without the shift of the longitudinal modes.", "On a superlattice under 10 Å across the displacements may be off by 5% or more, since it has few of the long waves on which they rest.", "The sums over the modes are given whether or not the crystal survives to each temperature, and leave out anharmonicity and thermal expansion.", "An instability between the calculated wavevectors could be missed, as could a weak one to a uniform strain.", "The Debye temperature is that of a Debye spectrum with the same mean frequency, and can lie far from the usual one, which rests on the sound waves.", "The dispersion's lines are in the reciprocal axes of the conventional cell, and run from Γ up to the wave that doubles the primitive cell. A point with * is interpolated, which is least sure for the lowest branches, and can make a real mode imaginary. At ζ = 0 the longitudinal modes have their shift for that direction. On a superlattice under 10 Å across, a low mode with * can be off by half or more, as one was in our test of HfVGe.", "Wavevectors q are in the reciprocal axes of the conventional cell.", "The remaining notes are on the crystal's structure and ground state.", "r²SCAN puts Cu's and Ag's filled d levels too high, so such a compound's gap is typically 0.6 to 1.1 eV too narrow, and can close."], "values": {"has_imaginary_modes": false, "highest_frequency_cm-1": 407, "optical_frequencies_at_gamma_cm-1": [30, 49, 64, 67, 73, 109, 149, 170, 200, 249, 263, 276, 279, 283, 295, 295, 322, 332, 342, 358, 379], "highest_longitudinal_frequency_at_gamma_cm-1": 407, "frequencies_at_zone_boundary_cm-1": {"q = (1, 0, 0)": [23, 34, 48, 52, 63, 68, 88, 95, 104, 155, 167, 199, 238, 245, 276, 280, 293, 296, 309, 319, 338, 358, 379, 384], "q = (0, 0, 1/2)": [25, 37, 47, 49, 70, 86, 86, 95, 130, 156, 174, 195, 202, 258, 259, 276, 285, 295, 315, 326, 347, 358, 379, 392], "q = (1, 0, 1/2)": [26, 41, 46, 50, 57, 89, 92, 93, 133, 159, 180, 190, 203, 251, 269, 276, 283, 295, 297, 335, 351, 359, 379, 393], "q = (1/2, 1/2, 1/2)": [35, 43, 48, 68, 75, 100, 102, 113, 156, 169, 221, 241, 257, 262, 271, 283, 297, 298, 315, 319, 333, 344, 359, 367], "q = (1/2, 1/2, 0)": [40, 45, 54, 69, 78, 103, 139, 140, 157, 170, 216, 231, 247, 258, 264, 283, 294, 299, 307, 326, 336, 348, 356, 369]}, "dispersion_cm-1": {"(ζ, 0, 0)": {"ζ = 0": [0, 0, 0, 30, 50, 65, 67, 73, 109, 149, 175, 200, 251, 263, 276, 280, 295, 295, 306, 328, 333, 355, 379, 385], "ζ = 1/4*": [12, 12, 31, 32, 52, 60, 72, 74, 108, 150, 174, 199, 249, 260, 276, 280, 296, 296, 306, 327, 333, 356, 379, 385], "ζ = 1/2*": [20, 23, 36, 54, 56, 67, 69, 82, 106, 152, 172, 199, 244, 253, 276, 280, 296, 296, 306, 324, 335, 357, 379, 384], "ζ = 3/4*": [23, 31, 44, 52, 64, 65, 85, 88, 105, 154, 169, 199, 240, 247, 276, 280, 294, 296, 308, 321, 337, 358, 379, 384], "ζ = 1": [23, 34, 48, 52, 63, 68, 88, 95, 104, 155, 167, 199, 238, 245, 276, 280, 293, 296, 309, 319, 338, 358, 379, 384]}, "(0, ζ, 0)": {"ζ = 0": [0, 0, 0, 30, 49, 64, 67, 74, 109, 149, 170, 209, 249, 263, 279, 283, 286, 295, 319, 322, 332, 342, 358, 407], "ζ = 1/4*": [29, 37, 45, 55, 59, 81, 97, 132, 157, 166, 173, 229, 242, 260, 276, 282, 289, 296, 314, 321, 325, 340, 358, 397], "ζ = 1/2*": [39, 45, 53, 71, 74, 106, 134, 145, 157, 170, 213, 235, 248, 258, 263, 283, 293, 300, 309, 326, 335, 351, 354, 369], "ζ = 3/4*": [35, 40, 57, 74, 79, 87, 97, 136, 157, 160, 174, 226, 231, 243, 270, 281, 292, 299, 313, 320, 333, 348, 366, 388], "ζ = 1": [23, 34, 48, 52, 63, 68, 88, 95, 104, 155, 167, 199, 238, 245, 276, 280, 293, 296, 309, 319, 338, 358, 379, 384]}, "(0, 0, ζ)": {"ζ = 0": [0, 0, 0, 30, 50, 64, 67, 73, 109, 149, 173, 200, 250, 264, 276, 279, 289, 295, 305, 324, 336, 343, 379, 393], "ζ = 1/8*": [13, 14, 30, 32, 52, 65, 74, 75, 108, 149, 173, 200, 246, 262, 274, 276, 288, 295, 308, 324, 339, 345, 379, 393], "ζ = 1/4*": [21, 26, 38, 46, 59, 73, 77, 96, 104, 150, 173, 201, 229, 259, 266, 276, 286, 295, 313, 325, 342, 351, 379, 392], "ζ = 3/8*": [25, 34, 45, 49, 67, 82, 82, 99, 120, 153, 173, 202, 208, 259, 261, 276, 285, 295, 314, 326, 345, 356, 379, 392], "ζ = 1/2": [25, 37, 47, 49, 70, 86, 86, 95, 130, 156, 174, 195, 202, 258, 259, 276, 285, 295, 315, 326, 347, 358, 379, 392]}}, "density_of_states": {"bin_width_cm-1": 25, "percent_of_modes": [1, 10, 10, 6, 5, 3, 8, 1, 5, 5, 8, 12, 7, 8, 6, 4, 0]}, "mean_frequency_cm-1": 207, "mean_frequency_by_element_cm-1": {"Ag": 68, "Mg": 252, "In": 121, "S": 241}, "debye_temperature_of_the_mean_frequency_K": 397, "widest_gap_cm-1": 0, "zero_point_energy_meV_per_atom": 38.5, "vibrational_free_energy_meV_per_atom": {"50 K": 38, "100 K": 33, "200 K": 15, "298 K": -14, "600 K": -142, "1000 K": -372}, "vibrational_entropy_J_per_K_mol_atoms": {"50 K": 5.0, "100 K": 11.8, "200 K": 23.5, "298 K": 32.0, "600 K": 48.5, "1000 K": 61.0}, "isochoric_heat_capacity_J_per_K_mol_atoms": {"50 K": 6.9, "100 K": 13.2, "200 K": 20.1, "298 K": 22.5, "600 K": 24.3, "1000 K": 24.7}, "isochoric_specific_heat_at_298_K_J_per_g_K": 0.451, "mean_on_site_force_constant_N_per_m": {"Ag": 49, "Mg": 107, "In": 155, "S": 126}, "rms_displacement_along_one_axis_at_298_K_Å": {"Ag": 0.193, "Mg": 0.127, "In": 0.124, "S": 0.126}, "rms_displacement_along_one_axis_at_0_K_Å": {"Ag": 0.058, "Mg": 0.062, "In": 0.044, "S": 0.055}, "rms_displacement_by_axis_at_298_K_Å": {"Ag": {"a": 0.18, "b": 0.204, "c": 0.2}, "Mg": {"a": 0.132, "b": 0.119, "c": 0.125}, "In": {"a": 0.119, "b": 0.115, "c": 0.132}, "S": {"a": 0.124, "b": 0.126, "c": 0.126}}}, "structure": {"cell": {"a": 14.794, "b": 4.067, "c": 7.064, "beta": 117.36}, "sites": [["Ag", "2a", 0, 0, 0], ["Mg", "2a", 0.2298, 0, 0.5718], ["Mg", "2a", 0.7373, 0, 0.086], ["In", "2a", 0.4774, 0, 0.513], ["S", "2a", 0.1899, 0, 0.1998], ["S", "2a", 0.4143, 0, 0.7735], ["S", "2a", 0.6698, 0, 0.6888], ["S", "2a", 0.9283, 0, 0.2777]], "relaxed_in": "r²SCAN", "starting_structure": "a calculated one, made by putting other elements into a structure from the Materials Project or the Crystallography Open Database and relaxing it with the learned potential PET-OMat"}, "ground_state": {"method": "r²SCAN", "program": "dft", "energy_above_hull_meV_per_atom": 37, "magnetic_order": "none"}, "notes_on_the_results": {"notes": ["The zone's boundary is listed only where a wave doubles the cell. The softest mode there has 83% of its kinetic energy on Ag and 16% on S, and moves the atoms mostly along b. Ag moves furthest.", "The spectrum has no gap wider than 6 cm⁻¹."]}, "run_times": {"this_property": ["r²SCAN single point, 33 runs (8 atoms, 128 k-points): 17 to 22 s each on 4 vCPUs (AMD EPYC), summing to 11 min.", "r²SCAN single point, 98 runs (16 atoms, 64 k-points): 11 to 27 s each on 16 vCPUs, summing to 24 min.", "r²SCAN DFPT permittivity and Born charges with their ground state (8 atoms, 135 k-points, 525-point k-mesh for the density and further k-points of its own for the field's response): 71 s on 16 vCPUs (AMD EPYC).", "phonopy, phonon spectrum and thermal properties from given force constants (8 atoms): 2 s on 4 vCPUs (Intel Xeon).", "phonopy, phonon density of states from given force constants (8 atoms): 2 s on 4 vCPUs (Intel Xeon).", "phonopy, phonon dispersion from given force constants (8 atoms): 1 s on 4 vCPUs (Intel Xeon).", "Together these used 7.5 vCPU-hours."]}}